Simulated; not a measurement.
{"formula": "Sc4V2Ge3C3", "space_group": "C2/c", "property": "magnetic ground state among collinear orders", "method": {"name": "r²SCAN", "program": "dft", "known_error": "On metals of V to Ni other than oxides and halides in our tests, it told rightly whether a magnet has a net moment or is an antiferromagnet in 82 of 96, made strong magnets' net moments 14% too large on average, and gave moments to 13 of 22 that have no magnetic order. Its competing phases and elements may have used any of our builds. Put on one zero, their energies agreed within 0.13 meV per atom in nine of ten, but about one magnetic run in fifty ended in another state."}, "structure": {"cell": {"a": 9.612, "b": 5.584, "c": 13.422, "beta": 104.17}, "sites": [["Sc", "8f", 0.1169, 0.0755, 0.0978], ["Sc", "8f", 0.2124, 0.0872, 0.4022], ["V", "8f", 0.0613, 0.4132, 0.9246], ["Ge", "4e", 0, 0.8518, 0.25], ["Ge", "8f", 0.1353, 0.4493, 0.2482], ["C", "4c", 0.25, 0.25, 0], ["C", "8f", 0.0762, 0.2711, 0.5001]], "relaxed_in": "r²SCAN", "starting_structure": "a calculated one from the Open Quantum Materials Database"}, "values": {"magnetic_order": "none", "kind_of_order_is_decided_in_this_method": true, "net_moment_μB_per_formula_unit": 0.0}, "ground_state": {"method": "r²SCAN", "program": "dft", "energy_above_hull_meV_per_atom": 28}, "notes_on_the_results": {"notes": ["No lower state came from starting with parallel or opposed spins. The first, coarse run had moments, which died in the relaxation."]}}